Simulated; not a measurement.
{"formula": "RbTi2Br9", "space_group": "P2/c", "property": "point defect", "of": {"defect": "interstitial Ti"}, "method": {"name": "HSE06 supercell at one k-point, with the atoms held where r²SCAN+rVV10 left them after a search in PBEsol, and corrected for its size", "program": "VASP 6.6.1, with our DFT code for the band gap and the permittivities, and pydefect 0.10.1 for the correction"}, "notes": ["Charges from +4 to 0 were calculated, in a supercell of 48 atoms whose images lie 11.6 Å apart. There, at one mean-value k-point, away from Γ, VASP relaxed 17 defect structures with PBEsol, and then, with r²SCAN+rVV10, the best at each charge that the defect held. A relaxation stops, often at its first step in the second functional, once it is predicted to gain under 4 meV more in the first or 8 meV in the second, and that gain is counted. One that runs out of steps may have up to 50 meV left. The size correction (after Kumagai and Oba) uses a static permittivity of 6.6 to 10.7 by axis.", "VASP then ran HSE06 on five of the defect's structures and on the perfect cell, with the atoms held. Those are the states that were stable in r²SCAN or might become so, with any other spin that lay lowest in PBEsol but that neither of the two could hold, and the hybrid hasn't tested any other charge. The valence-band top is the perfect cell's highest level, moved by r²SCAN's step from its k-point to the true top, and the gap of 2.7 eV is HSE06's by our DFT code.", "Each charge's spin was chosen at a k-point that splits degenerate levels, and in PBEsol unless another came close there, so a higher one may be the true one. Only its likeliest places were calculated, so a lower one may have been missed. Only the nearest neighbours are listed, so longer bonds may be left out.", "The remaining notes are on the crystal's structure and ground state.", "The gap of a halide in r²SCAN+rVV10 is typically 25 to 35% too narrow, by our tests."], "caution": "Some of these results are doubtful; see the notes after them.", "values": {"host_band_gap_eV": 2.69, "stable_charges": [3, 2, 1, 0], "further_charges_may_be_stable": true, "transition_levels": [{"charges": "+3/+2", "above_valence_band_eV": 0.78, "below_conduction_band_eV": 1.91}, {"charges": "+2/+1", "above_valence_band_eV": 1.25, "below_conduction_band_eV": 1.44}, {"charges": "+1/0", "above_valence_band_eV": 1.69, "below_conduction_band_eV": 1.01}]}, "structure": {"cell": {"a": 9.571, "b": 6.518, "c": 12.564, "beta": 113.09}, "sites": [["Rb", "2e", 0, 0.0856, 0.25], ["Ti", "4g", 0.3233, 0.245, 0.6321], ["Br", "2f", 0.5, 0.4571, 0.25], ["Br", "4g", 0.1067, 0.3985, 0.6534], ["Br", "4g", 0.2036, 0.0782, 0.0553], ["Br", "4g", 0.2944, 0.4022, 0.4541], ["Br", "4g", 0.4112, 0.0904, 0.8443]], "relaxed_in": "r²SCAN+rVV10", "starting_structure": "a guess, made by putting other elements into another crystal's structure, and relaxing or resizing it with learned potentials"}, "ground_state": {"method": "r²SCAN+rVV10", "program": "our DFT code", "energy_above_hull_meV_per_atom": 5, "magnetic_order": "none"}, "notes_on_the_results": {"notes": ["As the Fermi level rises through the gap, the defect's charge goes from +3 to +2, then +1, then 0. (+3/+2) lies 0.78 eV above the valence-band top and 1.91 eV below the conduction-band bottom. (+2/+1) lies 1.25 eV above the valence-band top and 1.44 eV below the conduction-band bottom. (+1/0) lies 1.69 eV above the valence-band top and 1.01 eV below the conduction-band bottom. No negative state was found to be stable in the gap.", "Counting from the valence-band top, the study from r²SCAN+rVV10's energies, in the same gap, has (+3/+2) at 0.93 eV; (+2/+1) at 1.47 eV; (+1/0) at 1.87 eV.", "At a charge of +3, with one unpaired electron and 92% of the atoms' spin on one Ti, it has 6 Br at 2.55 to 2.65 Å. At a charge of +2, with two unpaired electrons and 94% of the atoms' spin on two Ti, it has 6 Br at 2.52 to 2.69 Å. At a charge of +1, with three unpaired electrons and 94% of the atoms' spin on three Ti, it has 6 Br at 2.51 to 2.70 Å. At a charge of 0, with four unpaired electrons and 94% of the atoms' spin on four Ti, it has 6 Br at 2.55 to 2.68 Å.", "Where Ti has a partly filled d or f shell, its levels are less sure, since its structures and spins come from semilocal functionals, and a hybrid too can misplace such a shell. No run was made at a negative charge, since the search stops where PBEsol shows no level of the defect's own for more electrons, so such a state isn't ruled out.", "HSE06 often makes so wide a gap too narrow, by a few tenths of an eV or, in the widest, by over 2 eV, so levels may lie further from one edge or both than is given, and one just inside the true gap may be missed."], "on_the_method": {"known_error": "This sort of defect wasn't checked systematically, but donors' levels deeper than 0.1 eV were 0.3 eV from measured ones on average, and anion vacancies' 0.5 eV."}}, "run_times": {"this_property": ["Our DFT code, r²SCAN single point (24 atoms, 12 k-points): 10 s on 4 vCPUs (Intel Xeon).", "Our DFT code, r²SCAN single point (24 atoms, 60 k-points): 14 s on 16 vCPUs (Intel Xeon).", "Our DFT code, r²SCAN single point with band energies, 4 runs (24 atoms): from 10 s (45 k-points, bands at 4 k-points) to 16 s (12 k-points, bands at 55 k-points) on 16 vCPUs, summing to 54 s.", "Our DFT code, HSE06 single point with band energies (24 atoms, 12 k-points, bands at 3 k-points): 2.4 min on 32 vCPUs (Intel Xeon).", "Our DFT code, r²SCAN DFPT Γ-point phonons, permittivity and Born charges with their ground state (24 atoms, 24 k-points, further k-points of its own for the field's response): 94 s on 16 vCPUs (AMD EPYC).", "pydefect, finite-size charge corrections, 21 runs: 2 to 4 s each on 4 vCPUs, summing to 49 s.", "Its runs, timed or not, include those on the perfect crystal, and the semilocal search for the defect's structures."]}}